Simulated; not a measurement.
{"formula": "BiScO4", "space_group": "Cmmm", "property": "spin–orbit splittings at the band edges", "method": {"name": "r²SCAN with spin–orbit coupling", "program": "dft", "known_error": "In our tests on 11 semiconductors with no atom heavier than tellurium, r²SCAN's split-off energies were typically 5% under the measured ones (in Carrier and Wei, arXiv:cond-mat/0403409), while its gaps are usually too narrow, and its spin splittings have had only one test against measurement (Sakano et al., arXiv:1205.3005)."}, "notes": ["The bands, and so the gap, were made self-consistent with spin–orbit coupling, with no atom moved.", "The crystal has an inversion, which with time reversal keeps every level twofold, so no band's spins are split.", "The remaining notes are on the crystal's structure and ground state.", "The ground state's two gaps alone don't show whether spin–orbit coupling has inverted the bands."], "structure": {"cell": {"a": 6.735, "b": 6.992, "c": 3.282}, "sites": [["Bi", "2a", 0, 0, 0], ["Sc", "2c", 0.5, 0, 0.5], ["O", "4g", 0.3059, 0, 0], ["O", "4j", 0, 0.1952, 0.5]], "relaxed_in": "r²SCAN", "starting_structure": "a calculated one from the Alexandria database"}, "values": {"r²SCAN_gap_without_the_coupling_eV": 0.74, "r²SCAN_gap_with_the_coupling_eV": 0.78, "valence_top_at": "Γ", "conduction_bottom_at": "Γ", "valence_spin_splitting_meV": 0, "valence_spin_splitting_coefficient_α_eV_Å": 0, "conduction_spin_splitting_meV": 0, "conduction_spin_splitting_coefficient_α_eV_Å": 0}, "ground_state": {"method": "r²SCAN", "program": "dft", "energy_above_hull_meV_per_atom": 22, "magnetic_order": "none"}, "notes_on_the_results": {"notes": ["Without the coupling, neither edge is a threefold level that lies clear of the other bands, so no split-off energy is given.", "The remaining notes are on the crystal's structure and ground state.", "At its size, the gap in r²SCAN is typically 20 to 40% too narrow, by our tests, and can be under half the real one."]}, "run_times": {"this_property": ["r²SCAN+SOC single point with band energies (6 atoms, 180 k-points, with a search for the band edges): 15 s on 16 vCPUs (Intel Xeon)."]}}